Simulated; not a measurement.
{"material": "amorphous Co₅₀Fe₂₁Zr₁₇Nb₁₂", "nominal_atomic_percent": {"Co": 50.0, "Fe": 21.0, "Nb": 12.0, "Zr": 17.0}, "how_its_cells_were_made": "The learned potential PET-OMat-S 1.0 cooled 4 melts of about 100 atoms (starting temperature 1800 to 2000 K) at 14 to 16 K/ps, with its pressure corrected to DFT's, to 45% of their starting temperature, and then to 300 K in a few ps. VASP, in r²SCAN at one k-point, with collinear spin from a ferromagnetic start, then relaxed each glass's atoms and volume at 0 K. So fast a quench leaves more disorder than a real glass has, and the composition may really crystallise or unmix.", "cell": "Number 4 of 4. One cell's values scatter about the glass's.", "atoms_in_the_cell": {"Co": 50, "Fe": 21, "Nb": 12, "Zr": 17}, "structure": {"method": "A learned potential's quench, relaxed in r²SCAN by VASP.", "cubic_cell_side_angstrom": 11.136, "positions_angstrom": {"Co": [[7.74, 8.12, 0.31], [3.88, 4.5, 0.4], [5.5, 8.45, 1.68], [8.81, 3.0, 1.56], [9.97, 2.97, 10.18], [10.76, 3.71, 7.82], [1.44, 6.16, 3.43], [3.97, 1.94, 6.95], [7.67, 3.0, 3.57], [2.7, 8.16, 2.38], [6.63, 7.81, 4.12], [3.53, 9.08, 6.36], [4.27, 0.35, 3.3], [8.18, 0.44, 9.1], [1.64, 5.08, 8.73], [3.56, 7.7, 0.16], [6.18, 5.03, 7.6], [9.17, 0.66, 2.09], [4.96, 3.75, 3.73], [11.0, 1.77, 6.26], [5.94, 4.26, 10.06], [0.03, 2.04, 1.25], [0.27, 1.49, 8.76], [10.14, 10.03, 3.42], [3.93, 3.5, 8.91], [0.59, 1.25, 3.87], [9.62, 3.88, 5.4], [7.44, 3.21, 6.34], [4.91, 10.75, 7.81], [10.61, 4.34, 0.88], [5.6, 0.06, 10.04], [9.16, 7.76, 3.09], [8.29, 4.96, 0.23], [3.32, 1.03, 9.21], [6.44, 10.63, 4.35], [10.98, 10.56, 5.44], [9.17, 6.6, 5.18], [5.74, 6.34, 0.33], [1.76, 0.47, 10.96], [4.08, 2.53, 1.93], [9.86, 6.89, 0.78], [9.77, 9.36, 1.11], [8.1, 3.98, 8.84], [9.45, 7.62, 7.58], [0.37, 8.15, 2.38], [7.1, 0.29, 6.69], [1.81, 2.91, 7.52], [8.77, 5.25, 7.1], [5.27, 7.91, 8.0], [2.81, 7.05, 7.44]], "Fe": [[8.99, 2.17, 7.65], [2.25, 1.16, 2.09], [4.59, 9.03, 3.84], [4.43, 11.1, 5.57], [2.96, 4.9, 4.66], [10.28, 2.94, 3.34], [0.42, 10.85, 1.79], [0.88, 3.51, 5.14], [5.94, 9.22, 6.11], [7.56, 10.43, 0.05], [7.39, 6.59, 2.04], [1.38, 7.38, 9.34], [11.06, 7.99, 4.6], [3.16, 4.69, 7.0], [4.68, 2.21, 10.83], [5.98, 1.83, 5.01], [0.99, 10.28, 9.19], [5.06, 3.77, 6.02], [7.26, 7.12, 6.7], [5.61, 8.64, 10.43], [2.43, 7.57, 4.87]], "Nb": [[10.27, 5.49, 3.11], [10.2, 0.34, 10.7], [1.1, 9.05, 0.15], [3.08, 2.13, 4.63], [4.09, 6.09, 9.4], [7.65, 9.6, 2.55], [6.03, 2.13, 8.24], [10.01, 10.85, 7.61], [9.78, 8.73, 9.75], [7.29, 9.47, 8.45], [3.3, 9.27, 9.09], [6.23, 4.08, 1.48]], "Zr": [[3.94, 10.46, 0.87], [2.01, 10.13, 4.01], [4.34, 6.23, 2.62], [7.54, 2.16, 10.73], [0.74, 8.69, 7.09], [1.78, 3.76, 2.44], [6.41, 1.16, 2.21], [1.5, 6.12, 0.64], [7.33, 6.54, 9.4], [10.33, 5.64, 9.51], [2.01, 0.25, 6.96], [0.43, 5.8, 6.34], [8.83, 1.09, 4.84], [7.19, 5.18, 4.5], [1.69, 3.08, 10.42], [8.61, 9.18, 5.55], [4.77, 6.64, 5.76]]}}, "density": {"method": "The volume that VASP's r²SCAN gave after the learned potential's quench.", "known_error": "Against 31 measured amorphous metals it was 3% high on average, and its root-mean-square error in a change was 9%.", "g_per_cm3": 8.16}}